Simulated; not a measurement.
{"title": "Next cycle's ligand exchange, on α-cristobalite SiO₂(101) with 4.9 single silanols per nm²: first SiCl₄ binds at O–H and loses Cl as HCl; then H₂O replaces the grafted group's Cl with OH, releasing HCl (three times); and in this step SiCl₄ binds at the grafted group's O–H and loses Cl as HCl", "sort": "next cycle's ligand exchange", "process": "Steps of this sort occur in a precursor's half-cycle of atomic layer deposition. These molecules and this surface are one of many combinations that were calculated for comparison, and need not be a working process.", "equation": "Si–O–H* + SiCl₄ → Si–O–SiCl₃* + HCl", "notation": "A star marks what is bound to the surface. The atoms before a grafted atom count the surface's hydrogens that its ligands have taken, and it may be bonded to more.", "surface": "α-cristobalite SiO₂(101) with 4.9 single silanols per nm², carrying the product of O–H* + SiCl₄ → O–SiCl₃* + HCl, and then of O–SiCl₃* + H₂O → O–SiCl₂(OH)* + HCl, and then of O–SiCl₂(OH)* + H₂O → O–SiCl(OH)₂* + HCl, and then of O–SiCl(OH)₂* + H₂O → O–Si(OH)₃* + HCl. Its Si atom is bonded to one O of the face's own", "molecules": ["SiCl₄, silicon tetrachloride", "H₂O, water", "HCl, hydrogen chloride"], "series": [{"series": "on α-cristobalite SiO₂(101) with 4.9 single silanols per nm²: first SiCl₄ binds at O–H and loses Cl as HCl; then H₂O replaces the grafted group's Cl with OH, releasing HCl (three times); and in this step MCl₄ binds at the grafted group's O–H and loses Cl as HCl", "what_changes": "the central atom M", "here": "Si"}, {"series": "on α-cristobalite SiO₂(101) with 4.9 single silanols per nm², at a grafted M–OH: SiCl₄ binds at O–H and loses Cl as HCl", "what_changes": "the hydroxide or amide that is grafted beneath", "here": "Si(OH)₃"}], "method": {"slab": "The slab was cut from the bulk crystal, with two sheets of tetrahedra. Its lowest layers are held at the bulk's places, and their cut bonds are capped with H. Its top was annealed with the learned potential PET-MAD-S 1.6, and r²SCAN+rVV10 then chose among several forms. The cell has r²SCAN+rVV10's own lattice constants. For this record DFT relaxed all but the 40 held atoms of the slab's 118 (Si₃₃H₁₈O₆₇), in a periodic cell of 12.86 by 12.86 Å at 99° (1.63 nm²) that is 27.5 Å high. Any DFT that went into making the slab beforehand, as for its lattice constants, was done in our DFT code, another plane-wave PAW code.", "dft": "Plane-wave PAW DFT in VASP 6.6.1, with a cutoff of 500 eV, the Γ point alone, Gaussian smearing of 0.01 eV and a dipole correction. Each gas is one molecule in a box, at the same cutoff. The PAW datasets are VASP's Cl_h, H_GW, O_GW_new and Si, whose projectors are applied in real space on slabs. Structures were converged on r²SCAN+rVV10's own forces, to 0.03 eV/Å unless a doubt says otherwise, by our optimiser, in which a learned potential only chooses the next point. Each energy is then a single point from a fresh start, with its total moment held at a whole number. Where a closed shell on a slab had orbitals that polarise easily, or a narrow gap, a start with opposed moments was tried too, and a triplet if that won, if the gap was narrow or, in r²SCAN+rVV10, if one atom had filled and empty levels close together. A molecule with a small gap was tried at other total moments. Other methods began from r²SCAN+rVV10's moments, and on a slab kept an open shell's total. The lowest state is given, and that search can miss a lower one. The values in HSE06-D3(BJ), rev-vdW-DF2 and RPBE are such single points on r²SCAN+rVV10's structures, and not those methods' own minima or saddles. RPBE has no dispersion term, so can put a state that dispersion binds, as it does a large adsorbed molecule, far too high. Short launches in RPBE start each run, seed its spins, and print the charges of r²SCAN+rVV10's orbitals, which they then hold still. Their energies and forces, of which VASP can warn, aren't used.", "search": "Paths were searched with the potential PET-MAD (PET-MAD-S 1.6, learned from r²SCAN without spin), with D3(BJ) added. From 12 choices of reacting atoms it relaxed 207 poses with the bonds half made, tried to climb from 32 of them to saddles, and drove the bonds from 20 other starts, and found 45 paths, repeats included. The choices were of these sorts: at an OH bonded to one Si, with that group's own hydrogen; at an OH bonded to one Si, whose proton is passed on by an OH bonded to one Si. A second learned potential made 169 further searches for saddles and relaxed 200 poses of the adsorbed gas. The path that is given began as the second potential's proposal. 8 of the lowest paths were then tried in DFT. The record gives one that runs downhill from the gas if there is one, and otherwise the lowest, preferring those without side reactions. Each saddle has a negative curvature in DFT, and was followed down on both sides. A lower path, or another reaction altogether, may exist. Any barrier between the gas and the path's start wasn't searched for in DFT.", "clusters": "A value “on a cluster” is the slab's in HSE06-D3(BJ), plus the named method's less HSE06-D3(BJ)'s on H8Cl4O2Si3, which is cut from each structure around the reacting atoms, with H on its 6 cut bonds. A gas is its own cluster. Those runs are PySCF's, all-electron and scalar-relativistic (X2C), with density fitting and no counterpoise correction. The functionals are in x2c-TZVPPall with added diffuse functions, and the VV10 and rVV10 terms are evaluated on densities that were converged without them. CCSD(T) is on restricted Hartree–Fock orbitals in x2c-TZVPPall, with a frozen core, and without the empty natural orbitals that MP2 and HSE06 hardly fill. MP2 adds those orbitals and the step to x2c-QZVPPall with diffuse functions, without extrapolating. Whatever the cluster leaves out, such as most of a molecule's binding by dispersion, stays the hybrid's. As a test of the cut, the change from r²SCAN+rVV10 to HSE06-D3(BJ) in the barrier differs by 0.00 eV between cluster and slab, or 0% of that value. In six other cases, ωB97M-V's values on a cluster lay a mean 0.07 eV (6%) from its values on the whole slab in our DFT code, mostly binding more, and 0.19 eV (25%) for one adsorption.", "zero_point_terms": "They are harmonic, from the vibrations of 11 atoms at and around the reacting bonds, with all the others held. Each is for r²SCAN+rVV10's own states, and needn't suit a method whose value is between others. DFT's are from central differences of 0.03 Å, which soften the turning of an X–H, so that a free H₂'s or HF's reads up to about 200i cm⁻¹. "}, "known_errors": ["This sort of step missed our check against measurements. Against 4 measured apparent activation energies, of silanes with silica's OH and of water with Al–CH₃, with zero-point terms added, r²SCAN+rVV10 was off by 0.27 eV on average (31% of their mean size), and too low in 2. On the same structures the error was 0.26 eV (30%) in HSE06-D3(BJ), 0.28 eV (33%) in rev-vdW-DF2, 0.48 eV (56%) in RPBE. Of 5 differences over 0.3 eV between those cases, r²SCAN+rVV10 had the right sign in 3, and was off by 0.45 eV (55%) on average. One reference was measured in supercritical CO₂, and one is our slope through two measured rates. No barrier of a metal precursor, or on a nitride, was checked. As a rough test of energies, one molecule's ligand exchanges in r²SCAN+rVV10 released this share of a whole cycle's measured heat, which includes the film's condensation: 72% for Al₂O₃. These checks, and any counts of repeated searches, are from calculations in our DFT code, another code. On our DFT code's structures for 81 cases, VASP's barriers and energies differed from that code's by a mean 0.016 eV in r²SCAN+rVV10 (1.4% of their mean size), by 0.009 eV or less in HSE06-D3(BJ) and RPBE (under 1%), and by 0.031 eV in rev-vdW-DF2 (3%). In the 38 quickest of 64 cases that were repeated whole, r²SCAN+rVV10's values differed by a median 0.013 eV (1%). But three of those searches ended with another path or site, and had values up to fourfold, or 1.5 eV, apart.", "In 97 random steps of this kind, searched with one potential, a second search with twice the tries found a path more than 0.1 eV lower, or one with no barrier, in 16, where barriers averaged 0.9 eV. Three slower ones hadn't ended, and neither search can find a mechanism that wasn't among its routes.", "In our DFT code, a finer k-mesh moved barriers and reaction energies by under 0.01 eV on average (under 1%), and by 0.17 eV at most.", "Energies are electronic ones, extrapolated to no smearing, with no zero-point, thermal or entropy terms and no spin–orbit coupling. They hold for this slab and coverage, and the slab's size wasn't varied for this case."], "doubts": ["Some of these results are doubtful; see the notes after them."], "reacting_bonds": {"site_and_mechanism": "at an OH bonded to one Si, whose proton is passed on by an OH bonded to one Si", "bonds_to_form": ["H112–Cl120", "Si119–O114", "H116–O104"], "bonds_to_break": ["O104–H112", "Si119–Cl120", "O114–H116"]}, "outcome": "One saddle was found on the path.", "values": [{"quantity": "barrier", "definition": "The energy of the saddle less that of the adsorbed complex. The path itself starts 0.80 eV above the latter, and no barrier between those two was calculated.", "eV": {"r²SCAN+rVV10": 0.85, "CCSD(T) on a cluster": 1.04, "HSE06-D3(BJ)": 0.92, "rev-vdW-DF2": 0.79, "RPBE": 1.0, "ωB97M-V on a cluster": 0.97}, "agreement": "The slab's 3 methods with dispersion span 0.13 eV, or 15% of r²SCAN+rVV10's value.", "zero_point_term_to_add_eV": {"r²SCAN+rVV10": -0.1}}, {"quantity": "saddle's energy from the gas", "definition": "The energy of the saddle less that of the reactants apart. It's negative where the saddle lies below the gas's level.", "eV": {"r²SCAN+rVV10": 0.39, "CCSD(T) on a cluster": 0.54, "HSE06-D3(BJ)": 0.38, "rev-vdW-DF2": 0.38, "RPBE": 1.28, "ωB97M-V on a cluster": 0.46}, "agreement": "The slab's 3 methods with dispersion agree on the sign, and span 0.01 eV, or 3% of r²SCAN+rVV10's value. RPBE, without dispersion, has the same sign as r²SCAN+rVV10.", "zero_point_term_to_add_eV": {"r²SCAN+rVV10": -0.09}}, {"quantity": "reverse barrier", "definition": "The energy of the saddle less that of the path's end.", "eV": {"r²SCAN+rVV10": 0.97, "CCSD(T) on a cluster": 1.21, "HSE06-D3(BJ)": 1.0, "rev-vdW-DF2": 0.89, "RPBE": 1.16, "ωB97M-V on a cluster": 1.09}, "agreement": "The slab's 3 methods with dispersion span 0.11 eV, or 11% of r²SCAN+rVV10's value.", "zero_point_term_to_add_eV": {"r²SCAN+rVV10": -0.01}}, {"quantity": "largest rise", "definition": "Each method's own largest rise from one state to a later one, between the reactants and the products, among the states that it calculated. In r²SCAN+rVV10 it's from the adsorbed complex to the saddle.", "eV": {"r²SCAN+rVV10": 0.85, "CCSD(T) on a cluster": 1.04, "HSE06-D3(BJ)": 0.92, "rev-vdW-DF2": 0.79, "RPBE": 1.28, "ωB97M-V on a cluster": 0.97}, "agreement": "The slab's 3 methods with dispersion span 0.13 eV, or 15% of r²SCAN+rVV10's value.", "zero_point_term_to_add_eV": {"r²SCAN+rVV10": -0.1}}, {"quantity": "adsorption energy", "definition": "The energy of the adsorbed complex less that of the reactants apart. It's negative where the gas binds, before it reacts. Only places near the reacting sites were searched.", "eV": {"r²SCAN+rVV10": -0.46, "CCSD(T) on a cluster": -0.5, "HSE06-D3(BJ)": -0.53, "rev-vdW-DF2": -0.42, "RPBE": 0.28, "ωB97M-V on a cluster": -0.51}, "agreement": "The slab's 3 methods with dispersion agree on the sign, and span 0.11 eV, or 24% of r²SCAN+rVV10's value. RPBE, without dispersion, has the opposite sign to r²SCAN+rVV10.", "zero_point_term_to_add_eV": {"r²SCAN+rVV10": 0.01}}, {"quantity": "reaction energy", "definition": "The energy of the products apart less that of the reactants apart. It's negative where the step releases energy. The surface after was relaxed from this path's end, and may not be in its lowest form.", "eV": {"r²SCAN+rVV10": -0.17, "CCSD(T) on a cluster": -0.33, "HSE06-D3(BJ)": -0.22, "rev-vdW-DF2": -0.14, "RPBE": 0.13, "ωB97M-V on a cluster": -0.28}, "agreement": "The slab's 3 methods with dispersion agree on the sign, and span 0.08 eV, or 47% of r²SCAN+rVV10's value. RPBE, without dispersion, has the opposite sign to r²SCAN+rVV10.", "zero_point_term_to_add_eV": {"r²SCAN+rVV10": -0.15}}, {"quantity": "reaction energy to the lowest product found", "definition": "The same equation's energy, to the lowest product of a separate search over sites and conformers, which a learned potential proposed and DFT relaxed. No path to that product was calculated. This case's series take this value. Its route or site, before it relaxed: at an OH bonded to one Si, with that group's own hydrogen. In it O117 is bonded to Si119 and Si110; Si119 is bonded to O117, Cl122, Cl123 and Cl120.", "eV": {"r²SCAN+rVV10": -0.6, "HSE06-D3(BJ)": -0.64, "rev-vdW-DF2": -0.53, "RPBE": 0.06}, "agreement": "The slab's 3 methods with dispersion agree on the sign, and span 0.11 eV, or 18% of r²SCAN+rVV10's value. RPBE, without dispersion, has the opposite sign to r²SCAN+rVV10."}, {"quantity": "reaction energy before anything leaves", "definition": "The energy of the path's end less that of the reactants apart.", "eV": {"r²SCAN+rVV10": -0.58, "CCSD(T) on a cluster": -0.67, "HSE06-D3(BJ)": -0.61, "rev-vdW-DF2": -0.52, "RPBE": 0.12, "ωB97M-V on a cluster": -0.63}, "agreement": "The slab's 3 methods with dispersion agree on the sign, and span 0.09 eV, or 16% of r²SCAN+rVV10's value. RPBE, without dispersion, has the opposite sign to r²SCAN+rVV10.", "zero_point_term_to_add_eV": {"r²SCAN+rVV10": -0.08}}, {"quantity": "desorption energy of what leaves", "definition": "The energy of the products apart less that of the path's end. It includes the surface's relaxation afterwards, and no barrier to it was searched for.", "eV": {"r²SCAN+rVV10": 0.41, "CCSD(T) on a cluster": 0.34, "HSE06-D3(BJ)": 0.4, "rev-vdW-DF2": 0.38, "RPBE": 0.0, "ωB97M-V on a cluster": 0.35}, "agreement": "The slab's 3 methods with dispersion agree on the sign, and span 0.03 eV, or 7% of r²SCAN+rVV10's value.", "zero_point_term_to_add_eV": {"r²SCAN+rVV10": -0.06}}], "rate_constants": {"about": "log₁₀ of rates in s⁻¹ over one saddle at one site, by harmonic transition-state theory. Each takes its method's energies, and r²SCAN+rVV10's quantum vibrations of the atoms that the zero-point terms cover, with those under 50 cm⁻¹ raised to that. The spread is that of the methods with dispersion. It isn't the whole error, since tunnelling, other paths, anharmonic motion and the other atoms' entropy are left out. None is given where a barrier is too low for the theory, or from a molecule that the method binds by under 3kT. They haven't been checked against measurements, and aren't rates of growth or etching.", "tables": [{"of": "From the gas over the saddle. It's for a free site and an ideal gas at 1 Torr, and holds while adsorbed molecules mostly desorb again. None is given where they would mostly fill the site.", "rates": [{"celsius": 100, "log10_per_second": {"r²SCAN+rVV10": -3.9, "CCSD(T) on a cluster": -5.9, "HSE06-D3(BJ)": -3.8, "rev-vdW-DF2": -3.7, "RPBE": -15.9, "ωB97M-V on a cluster": -4.7}, "spread_in_decades": 2.2}, {"celsius": 200, "log10_per_second": {"r²SCAN+rVV10": -2.9, "CCSD(T) on a cluster": -4.5, "HSE06-D3(BJ)": -2.8, "rev-vdW-DF2": -2.7, "RPBE": -12.4, "ωB97M-V on a cluster": -3.6}, "spread_in_decades": 1.8}, {"celsius": 300, "log10_per_second": {"r²SCAN+rVV10": -2.2, "CCSD(T) on a cluster": -3.5, "HSE06-D3(BJ)": -2.1, "rev-vdW-DF2": -2.1, "RPBE": -10.0, "ωB97M-V on a cluster": -2.8}, "spread_in_decades": 1.4}, {"celsius": 400, "log10_per_second": {"r²SCAN+rVV10": -1.7, "CCSD(T) on a cluster": -2.8, "HSE06-D3(BJ)": -1.6, "rev-vdW-DF2": -1.6, "RPBE": -8.4, "ωB97M-V on a cluster": -2.2}, "spread_in_decades": 1.2}]}, {"of": "From the adsorbed complex over the saddle. The molecule can desorb instead, so this doesn't rank gases by how readily they react.", "rates": [{"celsius": 100, "log10_per_second": {"r²SCAN+rVV10": 1.6, "CCSD(T) on a cluster": -0.8, "HSE06-D3(BJ)": 0.8, "rev-vdW-DF2": 2.4, "RPBE": null, "ωB97M-V on a cluster": 0.1}, "spread_in_decades": 3.2}, {"celsius": 200, "log10_per_second": {"r²SCAN+rVV10": 3.7, "CCSD(T) on a cluster": 1.8, "HSE06-D3(BJ)": 3.1, "rev-vdW-DF2": 4.4, "RPBE": null, "ωB97M-V on a cluster": 2.5}, "spread_in_decades": 2.6}, {"celsius": 300, "log10_per_second": {"r²SCAN+rVV10": 5.1, "CCSD(T) on a cluster": 3.5, "HSE06-D3(BJ)": 4.6, "rev-vdW-DF2": 5.6, "RPBE": null, "ωB97M-V on a cluster": 4.1}, "spread_in_decades": 2.1}, {"celsius": 400, "log10_per_second": {"r²SCAN+rVV10": 6.1, "CCSD(T) on a cluster": 4.7, "HSE06-D3(BJ)": 5.6, "rev-vdW-DF2": 6.5, "RPBE": null, "ωB97M-V on a cluster": 5.2}, "spread_in_decades": 1.8}]}, {"of": "Backwards from the path's end over the saddle. The molecule can desorb instead, so this doesn't rank gases by how readily they react.", "rates": [{"celsius": 100, "log10_per_second": {"r²SCAN+rVV10": -1.8, "CCSD(T) on a cluster": -5.0, "HSE06-D3(BJ)": -2.1, "rev-vdW-DF2": -0.7, "RPBE": null, "ωB97M-V on a cluster": -3.3}, "spread_in_decades": 4.3}, {"celsius": 200, "log10_per_second": {"r²SCAN+rVV10": 0.9, "CCSD(T) on a cluster": -1.7, "HSE06-D3(BJ)": 0.6, "rev-vdW-DF2": 1.7, "RPBE": null, "ωB97M-V on a cluster": -0.3}, "spread_in_decades": 3.4}, {"celsius": 300, "log10_per_second": {"r²SCAN+rVV10": 2.6, "CCSD(T) on a cluster": 0.5, "HSE06-D3(BJ)": 2.4, "rev-vdW-DF2": 3.3, "RPBE": null, "ωB97M-V on a cluster": 1.6}, "spread_in_decades": 2.8}, {"celsius": 400, "log10_per_second": {"r²SCAN+rVV10": 3.8, "CCSD(T) on a cluster": 2.0, "HSE06-D3(BJ)": 3.6, "rev-vdW-DF2": 4.4, "RPBE": null, "ωB97M-V on a cluster": 3.0}, "spread_in_decades": 2.4}]}]}, "notes": ["HSE06-D3(BJ)'s exact exchange is on VASP's coarser grid (PRECFOCK = Fast). "], "states": {"about": "All of these are r²SCAN+rVV10's, unless a key names another method. An atom's number is its place in the cell, and a bonded neighbour is any atom within about 1.3 times the sum of the covalent radii, which at a saddle can be a mere contact. Energies count from the surface before the step, with any arriving gas far away. An imaginary wavenumber is from DFT's curvature along a direction that the optimiser's model gave, so its size is roughly a lower limit. Stiff vibrations are the harmonic ones above 1300 cm⁻¹, of the atoms around the reacting bonds alone. A slab's gap and edges are those of the whole thin slab at its k-points, surface states and underside included, so they aren't the material's own. Where a molecule has no bound empty level, its LUMO is a state of its box. The dipole is the whole cell's, and is positive where its positive end is on top. Bader's charges are from VASP's smooth valence density, in basins that critic2 found, and in tests lay up to 0.23 e from those of our DFT code (about 6% of Si's, and 10% of H's). ", "in_order": [{"state": "the surface before the step", "is": "a minimum", "lengths_Å": {"H116–O104": 1.75, "O104–H112": 0.98, "O114–H116": 0.98}, "stiff_vibrations_per_cm": [3411, 3487], "bonded_neighbours_Å": {"O104": "H112 0.98, Si82 1.62", "H112": "O104 0.98", "O114": "H116 0.98, Si110 1.63", "H116": "O114 0.98"}, "bader_charges_e": {"O104": -1.49, "H112": 0.69, "O114": -1.51, "H116": 0.7}, "gap_eV": {"r²SCAN+rVV10": 6.56, "HSE06-D3(BJ)": 7.65}, "band_edges_from_the_vacuum_eV": {"r²SCAN+rVV10": {"highest_filled": -7.95, "lowest_empty": -1.39}, "HSE06-D3(BJ)": {"highest_filled": -8.9, "lowest_empty": -1.25}}, "dipole_e_Å": 0.06}, {"state": "the arriving gas", "is": "a molecule of SiCl₄", "lengths_Å": {"Si119–Cl120": 2.02}, "bonded_neighbours_Å": {"Si119": "Cl121 2.02, Cl123 2.02, Cl122 2.02, Cl120 2.02", "Cl120": "Si119 2.02"}, "bader_charges_e": {"Si119": 2.91, "Cl120": -0.73}, "homo_lumo_gap_eV": {"r²SCAN+rVV10": 7.12, "HSE06-D3(BJ)": 7.92}}, {"state": "the adsorbed complex", "is": "a minimum off the path, the lowest that was found with the gas whole, which may lie at another site", "energy_eV": -0.46, "lengths_Å": {"Si119–Cl120": 2.02, "Cl120–Si82": 3.76, "Cl121–Si62": 3.78}, "stiff_vibrations_per_cm": [3408, 3477], "bonded_neighbours_Å": {"Si62": "O86 1.61, O66 1.61, O71 1.61, O46 1.62", "Si82": "O86 1.61, O80 1.62, O104 1.62, O58 1.62", "Si119": "Cl120 2.02, Cl123 2.02, Cl122 2.02, Cl121 2.02", "Cl120": "Si119 2.02", "Cl121": "Si119 2.02"}, "bader_charges_e": {"Si62": 3.25, "Si82": 3.24, "Si119": 2.89, "Cl120": -0.72, "Cl121": -0.72, "sum over the atoms from the gas": 0.01}, "gap_eV": {"r²SCAN+rVV10": 6.46, "HSE06-D3(BJ)": 7.55}, "dipole_e_Å": 0.04}, {"state": "the path's start", "is": "a minimum", "energy_eV": 0.34, "lengths_Å": {"H112–Cl120": 2.24, "Si119–O114": 1.77, "H116–O104": 1.4, "O104–H112": 0.98, "Si119–Cl120": 2.2, "O114–H116": 1.06}}, {"state": "the saddle", "is": "a saddle", "energy_eV": 0.39, "lengths_Å": {"H112–Cl120": 1.94, "Si119–O114": 1.7, "H116–O104": 1.11, "O104–H112": 1.02, "Si119–Cl120": 2.3, "O114–H116": 1.31}, "angles_deg": {"O104–H112–Cl120": 143, "Si119–Cl120–H112": 89, "Cl120–Si119–O114": 88, "H116–O114–Si119": 110, "H112–O104–H116": 99, "O114–H116–O104": 162}, "stiff_vibrations_per_cm": [1460, 1809, 2838], "bonded_neighbours_Å": {"O104": "H112 1.02, H116 1.11, Si82 1.67", "H112": "O104 1.02", "O114": "Si110 1.69, Si119 1.70", "H116": "O104 1.11", "Si119": "O114 1.70, Cl123 2.03, Cl121 2.07, Cl122 2.25, Cl120 2.30", "Cl120": "Si119 2.30"}, "bader_charges_e": {"O104": -1.47, "H112": 0.68, "O114": -1.59, "H116": 0.69, "Si119": 2.93, "Cl120": -0.7}, "gap_eV": {"r²SCAN+rVV10": 5.41, "HSE06-D3(BJ)": 6.27}, "dipole_e_Å": -0.81}, {"state": "the path's end", "is": "a minimum", "energy_eV": -0.58, "lengths_Å": {"H112–Cl120": 1.3, "Si119–O114": 1.61, "H116–O104": 0.97, "O104–H112": 1.84, "Si119–Cl120": 5.56, "O114–H116": 1.95}, "stiff_vibrations_per_cm": [2617, 3670], "bonded_neighbours_Å": {"O104": "H116 0.97, Si82 1.62", "H112": "Cl120 1.30", "O114": "Si119 1.61, Si110 1.67", "H116": "O104 0.97", "Si119": "O114 1.61, Cl123 2.01, Cl121 2.02, Cl122 2.05", "Cl120": "H112 1.30"}, "bader_charges_e": {"O104": -1.5, "H112": 0.38, "O114": -1.62, "H116": 0.71, "Si119": 3.0, "Cl120": -0.4}, "gap_eV": {"r²SCAN+rVV10": 6.01, "HSE06-D3(BJ)": 6.88}, "dipole_e_Å": -0.27}, {"state": "the surface after the step", "is": "a minimum", "lengths_Å": {"Si119–O114": 1.6, "H116–O104": 0.96, "O114–H116": 2.09}, "stiff_vibrations_per_cm": [3767], "bonded_neighbours_Å": {"O104": "H116 0.96, Si82 1.61", "O114": "Si119 1.60, Si110 1.66", "H116": "O104 0.96", "Si119": "O114 1.60, Cl123 2.01, Cl121 2.02, Cl122 2.05"}, "bader_charges_e": {"O104": -1.52, "O114": -1.62, "H116": 0.72, "Si119": 3.0}, "gap_eV": {"r²SCAN+rVV10": 6.49, "HSE06-D3(BJ)": 7.57}, "band_edges_from_the_vacuum_eV": {"r²SCAN+rVV10": {"highest_filled": -8.27, "lowest_empty": -1.78}, "HSE06-D3(BJ)": {"highest_filled": -9.2, "lowest_empty": -1.63}}, "dipole_e_Å": -0.21}, {"state": "the leaving gas", "is": "a molecule of HCl", "lengths_Å": {"H112–Cl120": 1.28}, "stiff_vibrations_per_cm": [2976], "bonded_neighbours_Å": {"H112": "Cl120 1.28", "Cl120": "H112 1.28"}, "bader_charges_e": {"H112": 0.3, "Cl120": -0.3}, "homo_lumo_gap_eV": {"r²SCAN+rVV10": 7.79, "HSE06-D3(BJ)": 8.3}}]}, "structures": {"about": "Positions in Å of the reacting groups and the atoms that hold them, with the vacuum along +z. The slab is periodic in its plane, so two bonded atoms may be printed a cell apart. The minima and saddles are r²SCAN+rVV10's.", "the path's start": "Si82 3.46 2.79 12.75; O104 3.40 2.13 14.26; Si110 3.23 -1.28 15.38; H112 3.72 2.62 15.04; O114 2.52 0.27 15.59; H116 2.90 1.00 14.92; Si119 1.77 1.05 16.98; Cl120 3.62 2.20 17.24; Cl121 0.67 2.79 16.74; Cl122 -0.06 -0.16 16.42; Cl123 1.96 0.08 18.76", "the saddle": "Si82 3.47 2.76 12.71; O104 3.43 2.10 14.24; Si110 3.09 -1.24 15.32; H112 3.76 2.51 15.11; O114 2.46 0.31 15.50; H116 2.93 1.20 14.66; Si119 1.81 1.10 16.86; Cl120 3.79 2.25 17.04; Cl121 0.84 2.92 16.60; Cl122 -0.12 0.00 16.49; Cl123 2.07 0.25 18.69", "the path's end": "Si82 3.45 2.73 12.80; O104 3.44 2.16 14.32; Si110 3.27 -1.44 15.35; H112 5.13 2.06 15.03; O114 2.40 -0.08 15.76; H116 2.88 1.42 14.61; Si119 1.25 0.24 16.84; Cl120 6.37 1.92 15.43; Cl121 0.99 2.24 16.93; Cl122 -0.50 -0.61 16.20; Cl123 1.70 -0.49 18.66"}, "notes_on_the_results": {"doubts": ["The path's start lies 0.80 eV above the adsorbed complex. No path up to it was converged, so a higher saddle may lie there. Or a much easier way may start from that complex."]}, "run_times": ["search for the lowest product with the learned potential PET-MAD and D3(BJ), 5 runs (117 to 123 atoms): 488 to 685 s each on 16 vCPUs (AMD EPYC, Intel Xeon).", "first guesses at the step's saddles with the learned potential PET-MAD and D3(BJ), 5 runs (117 to 123 atoms): 446 to 568 s each on 16 vCPUs (AMD EPYC, Intel Xeon).", "relaxations with a learned potential, and not DFT, 6 runs (115 to 123 atoms): 24 to 47 s each on one shared H100.", "checks of the proposed structures with the learned potential PET-MAD and D3(BJ), 6 runs (117 to 123 atoms): 29 to 1,771 s each on 8 vCPUs (AMD EPYC, Intel Xeon).", "search for the step's paths with the learned potential PET-MAD and D3(BJ) (123 atoms): 5,116 s on 16 vCPUs (AMD EPYC).", "searches for saddles and their ends with a learned potential, and not DFT, 3 runs (123 atoms): 42 to 202 s each on one shared H100.", "single points of a molecule or a capped cluster in HSE06-D3(BJ), ωB97M-V, r²SCAN+rVV10, in a triple-zeta basis, in PySCF, 7 runs (2 to 17 atoms): 7 to 165 s each on 8 vCPUs (AMD EPYC).", "CCSD(T) of a molecule or a capped cluster in a triple-zeta basis, with MP2 in a quadruple-zeta one, in PySCF, 3 runs (2 to 12 atoms): 6 to 49 s each on 8 vCPUs (AMD EPYC).", "CCSD(T) of a molecule or a capped cluster in a triple-zeta basis, with MP2 in a quadruple-zeta one, in PySCF, 4 runs (15 to 17 atoms): 370 to 935 s each on 16 vCPUs (AMD EPYC, Intel Xeon)."]}